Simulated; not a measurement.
{"formula": "HgCdSe2", "space_group": "P3m1", "property": "quasiparticle band gap", "method": {"name": "G₀W₀ from HSE06, without phonons or spin–orbit coupling", "program": "dft", "known_error": "In our tests on six crystals whose gaps in r²SCAN are too narrow to start from, G₀W₀ from HSE06 without spin–orbit coupling was 0.1 to 0.5 eV wider than the measured gap."}, "notes": ["The DFT code gives the quasiparticle levels, and our own scripts extrapolate them in plane waves and k-points and interpolate them onto a denser mesh of k-points."], "values": {"band_gap_eV": 0.81, "gap_type": "direct", "valence_top_at": "Γ", "conduction_bottom_at": "Γ", "least_direct_gap_eV": 0.81, "numerical_error_eV": 0.06, "quasiparticle_weight_at_valence_top": 0.75, "quasiparticle_weight_at_conduction_bottom": 0.79, "gap_between_the_same_states_in_HSE06_eV": 0.58, "gap_between_the_same_states_with_bare_exchange_eV": 5.2, "band_gap_with_spin_orbit_eV": null}, "structure": {"cell": {"a": 4.332, "c": 7.069}, "sites": [["Hg", "1a", 0, 0, 0], ["Cd", "1b", "1/3", "2/3", 0.4972], ["Se", "1a", 0, 0, 0.3769], ["Se", "1b", "1/3", "2/3", 0.8725]], "relaxed_in": "r²SCAN+rVV10", "starting_structure": "a calculated one from the Open Quantum Materials Database"}, "ground_state": {"method": "r²SCAN+rVV10", "program": "dft", "energy_above_hull_meV_per_atom": 18, "band_gap_eV": 0.1, "band_gap_with_spin_orbit_eV": 0.0, "magnetic_order": "none"}, "notes_on_the_results": {"notes": ["On 384 k-points, with the screening and the empty bands cut off at 100 eV, G₀W₀'s gap is an unconverged 0.69 eV. Extrapolating the mesh, from 144 and 384 points, changes that by +0.04 eV. Extrapolating the basis, by runs with harder PAW files and cutoffs of up to 260 eV on a coarser mesh, and by a remainder that is fitted to higher cutoffs in small cells, changes it by +0.08 eV. The numerical error is about ±0.06 eV, mostly from the basis.", "Spin–orbit coupling narrows r²SCAN's gap by 0.08 eV.", "The gap with spin–orbit coupling isn't given. The coupling's effect is taken from r²SCAN's band edges, and without a hybrid the crystal has hardly any gap."]}, "run_times": {"this_property": ["G₀W₀@HSE06 quasiparticle energies with their ground state, 2 runs (4 atoms, 297 bands, 100 eV screening cutoff): 11 s (2×2×2 k-mesh) and 80 s (72 k-points) on 4 vCPUs.", "G₀W₀@HSE06 quasiparticle energies with their ground state, 4 runs (4 atoms): from 10 s (2×2×2 k-mesh, 317 bands, 105 eV screening cutoff) to 34 s (144 k-points, 297 bands, 100 eV screening cutoff) on 16 vCPUs (AMD EPYC), summing to 71 s.", "G₀W₀@HSE06 quasiparticle energies with their ground state (4 atoms, 384 k-points, 297 bands, 100 eV screening cutoff): 55 s on 60 vCPUs (Intel Xeon).", "r²SCAN+rVV10 single point with band energies, 2 runs (4 atoms, 450 k-points): 10 s (bands at 46 k-points) and 13 s (bands at 26 k-points) on 4 vCPUs.", "r²SCAN single point, 2 runs (4 atoms): 6 s (108 k-points) and 11 s (450 k-points) on 4 vCPUs (AMD EPYC).", "r²SCAN single point with band energies, 2 runs (4 atoms, 240 k-points): 7 s (bands at 3 k-points) and 17 s (bands at 141 k-points) on 4 vCPUs (AMD EPYC).", "r²SCAN+SOC single point with band energies (4 atoms, 196 k-points, with a search for the band edges over many further k-points): 6 s on 16 vCPUs (AMD EPYC).", "r²SCAN+SOC single point with band energies (4 atoms, 196 k-points, bands at 7 k-points): 16 s on 4 vCPUs (Intel Xeon).", "r²SCAN single point with band energies, 2 runs (4 atoms): 7 s (240 k-points, bands at 1 k-point) and 7 s (196 k-points, bands at 7 k-points) on 4 vCPUs (Intel Xeon).", "Together these used 88 vCPU-minutes."]}}